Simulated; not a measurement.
{"material": "amorphous SiO₂/largely crystalline HfO₂ with an oxide layer of 75% Sr and 25% Nd", "family": "dipole layers between amorphous silica and largely crystalline hafnia", "design": {"dopant": "Nd", "codopant": "Sr", "share": 75}, "added_cations_1e14_per_cm2": {"Nd": 1.81, "Sr": 5.44}, "method": "Learned potentials made this structure. NEP89 quenched the two films, and PET-MAD relaxed them, and then, with every mass set to 25 u, melted the middle of the stack at 5000 K, held it at 3200 K for 4.5 ps, cooled it to 1400 K in 9 ps and then to 100 K, and relaxed it. r²SCAN in our DFT code at 500 eV (PAW, Γ point, dipole correction) then relaxed it for up to 12 steps, towards 0.12 eV/Å. Atoms tagged 0 stayed where the potentials put them, and those tagged 2 moved as one body. The undoped stacks' and crystalline oxides' values were calculated beforehand in our DFT code, with the same PAW files. A threshold shift is the vacuum step of a blank, which is the same stack with a layer of HfO₂, less this stack's. The learned potential is poor for open 4f shells, so it melted La in place of Nd, and only the DFT relaxation tells the two apart. There Nd is trivalent, with its 4f electrons held in the core, so their levels are left out of the gap.", "check_against_measurements": "This method missed its check: for six elements, differences between mean shifts were 0.32 V off, where 0.25 was allowed and predicting no change gives 0.44. That supports a large change's direction, and not its size. The other quantities are unchecked. No measured shift was compared for Nd. Measured with Sr alone, in other stacks: the most negative of five caps of unknown dose (Kirsch et al., Applied Physics Letters, 2008), whose shifts were 0.25 to 0.6 V in size (Sivasubramani et al., VLSI Symposium 2007).", "limits": "There is no silicon channel, gate metal or fixed charge, and the layer was put at the interface by hand. The potentials have no explicit long-range electrostatics. PET-MAD's energies favour large dipoles more than r²SCAN's do, so it probably exaggerates differences between layers. The slab's free faces can set its gap. The melt's height is fixed by an assumed volume for each oxide, which the added thickness mostly repeats.", "note": "This is one small glass. Its step scatters from glass to glass by 0.6 to 1.2 V, depending on the layer, so only the mean of many is a prediction. A state's shares are as our DFT code divides it among the atoms, and another division would give other shares.", "caution": "Some of these results are doubtful; see the notes after them.", "zero_of_the_shifts": "The blank only adds HfO₂ to HfO₂, which should shift nothing, yet its vacuum step lies 0.26 ± 0.05 V from that of the stack with no layer, for an unknown cause. So the zero of these shifts is unsure by about that much, and those from the blank were mostly more negative than the measured ones.", "threshold_shift_of_all_cells_V": {"mean": -0.955, "standard_error": 0.083, "cells": 128, "mean_from_the_stack_with_no_layer": -0.69}, "r2SCAN": {"vacuum_step_hafnia_less_silica_eV": -1.646, "slab_gap_eV": 3.455, "highest_filled_state_shares": {"O": 0.94, "Si": 0.05, "Hf": 0.0, "Sr": 0.01, "Nd": 0.0}, "lowest_empty_state_shares": {"O": 0.4, "Si": 0.0, "Hf": 0.6, "Sr": 0.0, "Nd": 0.0}, "threshold_shift_V": 0.054, "largest_force_left_eV_per_angstrom": 0.117, "dopants": {"Nd": {"effective_coordination_number": 5.96, "oxygen_bond_angstrom": 2.408, "share_of_its_oxygens_on_Si": 0.64, "share_of_its_oxygens_on_Hf": 0.55}, "Sr": {"effective_coordination_number": 5.07, "oxygen_bond_angstrom": 2.52, "share_of_its_oxygens_on_Si": 0.84, "share_of_its_oxygens_on_Hf": 0.36}}, "Si_O_Si_bridges": 38, "oxygens_on_one_Si": 20, "O_O_bonds": 0}, "structure_from_the_learned_potentials": {"cell_angstrom": [10.5, 10.5, 29.0], "elements": "O O O Si O Si O Si O O O Si Si O Si O Si O O Si O O O Si Si O O O Si Si O Si O Si O Si O Si O Si O O Si O Si O O O O Si O O O O O O O O O O Si O Si O Si O O O O O Si O O O O O Hf O Hf Hf Hf Hf O O O O Hf O O Hf O O Hf O O Hf O O Hf O O O Hf O O O O Hf O Hf Hf O O O Hf O Hf O Hf O Hf O O Hf O O O O O O O O O O Hf Hf O Hf O Hf O O Hf O Sr O Sr Nd O O Nd O O Sr O Sr Sr O Sr O O", "tags": "00010110010111000001011011011100011010101001101101001010110000110101000111112111221121212222221222112111212122122211121211122221211211212212211211111111111111111", "positions_angstrom": [[5.747, 2.725, 7.541], [1.735, 3.892, 5.573], [0.318, 4.396, 7.719], [6.481, 2.756, 9.03], [6.294, 5.914, 7.401], [3.805, 1.687, 14.328], [9.858, 0.623, 9.938], [0.259, 4.372, 6.092], [9.318, 0.576, 5.311], [8.577, 6.313, 11.968], [5.131, 6.697, 5.306], [7.67, 9.186, 12.69], [0.845, 4.845, 9.239], [8.96, 9.419, 11.648], [8.843, 1.992, 5.971], [10.344, 5.91, 5.689], [7.461, 5.685, 8.504], [9.013, 8.357, 5.951], [1.593, 8.544, 7.675], [4.266, 5.526, 15.206], [6.5, 4.325, 5.35], [5.525, 9.088, 9.754], [2.738, 0.457, 13.826], [5.953, 2.95, 5.952], [1.524, 7.981, 9.183], [6.762, 8.094, 11.896], [3.918, 0.04, 8.538], [2.03, 4.027, 9.849], [0.577, 9.655, 15.678], [4.215, 8.926, 8.915], [9.634, 3.344, 5.481], [9.035, 6.769, 6.153], [1.346, 0.962, 8.343], [9.564, 5.03, 11.839], [7.624, 7.877, 18.058], [6.416, 5.857, 5.772], [0.109, 5.139, 13.118], [2.049, 9.017, 6.192], [7.085, 1.284, 9.326], [10.226, 0.905, 8.374], [7.242, 6.687, 9.752], [4.352, 7.884, 7.644], [3.193, 3.701, 6.301], [1.282, 6.426, 9.098], [7.064, 6.574, 11.395], [0.735, 9.336, 5.335], [2.958, 8.391, 9.832], [4.77, 7.086, 15.269], [9.304, 1.963, 7.54], [10.331, 9.917, 10.959], [8.743, 6.346, 7.726], [9.842, 10.011, 7.647], [9.608, 9.401, 16.372], [4.4, 3.028, 5.388], [5.584, 4.745, 15.981], [3.531, 5.275, 6.782], [5.421, 3.032, 10.216], [4.897, 0.847, 15.18], [7.236, 1.981, 5.636], [2.794, 10.474, 6.3], [9.833, 9.723, 6.047], [7.792, 6.409, 5.198], [1.195, 0.707, 13.342], [0.334, 8.696, 10.028], [3.943, 6.858, 6.408], [0.967, 10.304, 12.015], [7.516, 4.09, 8.82], [10.083, 4.914, 10.315], [2.828, 7.73, 5.595], [3.059, 2.506, 7.423], [2.815, 0.906, 7.653], [2.917, 5.356, 16.157], [2.556, 0.528, 19.469], [4.404, 2.287, 12.968], [7.844, 0.012, 18.652], [0.194, 0.308, 14.573], [0.512, 5.575, 23.372], [5.804, 2.972, 20.069], [9.572, 4.254, 17.665], [0.67, 1.675, 19.659], [2.263, 8.24, 22.267], [7.511, 5.576, 23.372], [0.556, 2.578, 17.894], [1.379, 8.484, 14.922], [7.512, 6.828, 21.788], [7.592, 3.05, 17.986], [9.261, 8.239, 22.27], [0.357, 3.941, 15.781], [7.509, 4.104, 21.984], [5.758, 2.988, 22.274], [0.51, 9.354, 21.984], [9.26, 4.428, 23.799], [7.512, 0.324, 23.378], [7.509, 1.578, 21.796], [1.703, 10.125, 16.772], [0.511, 0.323, 23.378], [5.766, 9.676, 23.8], [2.261, 4.426, 23.802], [9.96, 3.296, 14.0], [2.222, 2.922, 20.199], [7.514, 9.357, 21.981], [3.922, 3.162, 18.024], [7.467, 6.68, 19.707], [0.833, 2.224, 13.05], [5.756, 1.62, 23.751], [9.286, 7.911, 20.102], [2.259, 6.868, 23.74], [0.456, 6.577, 19.596], [5.761, 6.871, 23.742], [4.01, 5.576, 23.37], [5.79, 3.99, 17.817], [4.008, 4.103, 21.982], [9.259, 9.675, 23.802], [9.262, 1.618, 23.751], [2.056, 9.273, 18.652], [5.479, 0.669, 19.12], [5.886, 9.314, 18.451], [2.258, 1.616, 23.753], [9.298, 9.104, 18.341], [5.758, 4.43, 23.796], [3.965, 1.938, 19.699], [4.114, 4.942, 13.767], [8.852, 5.597, 16.452], [2.259, 2.986, 22.277], [0.511, 6.827, 21.787], [4.011, 6.828, 21.787], [2.263, 9.674, 23.797], [8.328, 2.642, 14.799], [9.263, 6.869, 23.744], [0.157, 10.303, 19.178], [2.025, 7.886, 20.105], [0.511, 1.576, 21.795], [0.906, 5.126, 18.218], [6.107, 5.598, 18.759], [9.259, 2.988, 22.276], [2.105, 3.619, 16.833], [4.008, 1.577, 21.795], [5.764, 8.24, 22.268], [9.105, 5.427, 19.328], [4.013, 0.323, 23.378], [4.016, 9.356, 21.984], [9.278, 2.474, 20.076], [7.431, 1.738, 19.604], [0.511, 4.103, 21.985], [7.72, 9.428, 9.217], [6.902, 0.084, 12.821], [0.584, 6.328, 15.261], [7.149, 7.194, 15.758], [8.76, 3.704, 12.346], [6.03, 8.161, 20.099], [3.82, 9.24, 15.558], [8.046, 8.608, 14.153], [6.126, 9.211, 16.453], [3.766, 4.348, 11.408], [0.491, 7.869, 18.052], [5.273, 0.752, 11.072], [6.466, 3.63, 13.319], [3.928, 8.959, 17.979], [7.465, 0.443, 15.22], [6.029, 5.491, 11.843], [2.912, 2.577, 15.379]]}, "structure_after_r2SCAN": {"cell_angstrom": [10.5, 10.5, 29.0], "elements": "O O O Si O Si O Si O O O Si Si O Si O Si O O Si O O O Si Si O O O Si Si O Si O Si O Si O Si O Si O O Si O Si O O O O Si O O O O O O O O O O Si O Si O Si O O O O O Si O O O O O Hf O Hf Hf Hf Hf O O O O Hf O O Hf O O Hf O O Hf O O Hf O O O Hf O O O O Hf O Hf Hf O O O Hf O Hf O Hf O Hf O O Hf O O O O O O O O O O Hf Hf O Hf O Hf O O Hf O Sr O Sr Nd O O Nd O O Sr O Sr Sr O Sr O O", "tags": "00010110010111000001011011011100011010101001101101001010110000110101000111112111221121212222221222112111212122122211121211122221211211212212211211111111111111111", "positions_angstrom": [[5.747, 2.725, 7.541], [1.735, 3.892, 5.573], [0.318, 4.396, 7.719], [6.5, 2.749, 9.018], [6.294, 5.914, 7.401], [3.896, 1.725, 14.241], [9.862, 0.585, 9.929], [0.259, 4.372, 6.092], [9.318, 0.576, 5.311], [8.516, 6.284, 11.987], [5.131, 6.697, 5.306], [7.747, 9.172, 12.659], [0.846, 4.843, 9.222], [9.048, 9.368, 11.646], [8.843, 1.992, 5.971], [10.344, 5.91, 5.689], [7.461, 5.685, 8.504], [9.013, 8.357, 5.951], [1.593, 8.544, 7.675], [4.291, 5.582, 15.039], [6.5, 4.325, 5.35], [5.552, 9.096, 9.727], [2.882, 0.473, 13.668], [5.953, 2.95, 5.952], [1.57, 7.947, 9.167], [6.782, 8.139, 11.848], [3.918, 0.04, 8.538], [1.929, 3.927, 9.875], [0.714, 9.727, 15.468], [4.231, 8.934, 8.906], [9.634, 3.344, 5.481], [9.035, 6.769, 6.153], [1.346, 0.962, 8.343], [9.567, 5.065, 11.763], [7.716, 7.87, 17.806], [6.416, 5.857, 5.772], [0.129, 5.178, 13.016], [2.049, 9.017, 6.192], [7.109, 1.275, 9.29], [10.226, 0.905, 8.374], [7.249, 6.71, 9.731], [4.352, 7.884, 7.644], [3.193, 3.701, 6.301], [1.42, 6.382, 9.063], [7.036, 6.606, 11.362], [0.735, 9.336, 5.335], [2.984, 8.397, 9.831], [4.798, 7.14, 15.046], [9.304, 1.963, 7.54], [10.385, 9.874, 10.913], [8.743, 6.346, 7.726], [9.842, 10.011, 7.647], [9.755, 9.494, 16.171], [4.4, 3.028, 5.388], [5.659, 4.827, 15.776], [3.531, 5.275, 6.782], [5.466, 3.026, 10.218], [4.955, 0.901, 15.147], [7.236, 1.981, 5.636], [2.794, 10.474, 6.3], [9.833, 9.723, 6.047], [7.792, 6.409, 5.198], [1.349, 0.766, 13.163], [0.351, 8.627, 9.999], [3.943, 6.858, 6.408], [1.076, 10.308, 11.886], [7.516, 4.09, 8.82], [10.047, 5.068, 10.228], [2.828, 7.73, 5.595], [3.059, 2.506, 7.423], [2.815, 0.906, 7.653], [2.992, 5.423, 16.048], [2.637, 0.528, 19.218], [4.543, 2.315, 12.905], [7.927, 0.02, 18.38], [0.336, 0.418, 14.4], [0.6, 5.546, 23.116], [5.89, 2.966, 19.817], [9.602, 4.239, 17.376], [0.748, 1.666, 19.404], [2.351, 8.21, 22.011], [7.599, 5.547, 23.116], [0.601, 2.576, 17.659], [1.495, 8.548, 14.708], [7.601, 6.799, 21.532], [7.662, 3.049, 17.735], [9.349, 8.21, 22.014], [0.441, 4.014, 15.588], [7.598, 4.075, 21.728], [5.846, 2.959, 22.018], [0.599, 9.325, 21.728], [9.348, 4.399, 23.543], [7.601, 0.294, 23.122], [7.597, 1.548, 21.54], [1.851, 10.167, 16.563], [0.6, 0.293, 23.122], [5.854, 9.647, 23.544], [2.349, 4.396, 23.546], [10.092, 3.287, 13.838], [2.301, 2.915, 19.946], [7.602, 9.328, 21.725], [4.01, 3.18, 17.802], [7.566, 6.673, 19.45], [1.023, 2.286, 12.844], [5.844, 1.591, 23.495], [9.377, 7.904, 19.852], [2.348, 6.839, 23.484], [0.536, 6.565, 19.336], [5.849, 6.842, 23.486], [4.098, 5.546, 23.114], [5.865, 3.999, 17.592], [4.096, 4.073, 21.726], [9.347, 9.645, 23.546], [9.351, 1.589, 23.495], [2.143, 9.264, 18.423], [5.573, 0.659, 18.907], [5.968, 9.309, 18.226], [2.347, 1.586, 23.497], [9.386, 9.109, 18.099], [5.847, 4.401, 23.54], [4.047, 1.93, 19.446], [4.064, 4.944, 13.638], [8.866, 5.617, 16.215], [2.347, 2.956, 22.021], [0.599, 6.798, 21.531], [4.1, 6.799, 21.531], [2.352, 9.644, 23.542], [8.482, 2.68, 14.726], [9.352, 6.84, 23.488], [0.244, 10.284, 18.953], [2.108, 7.865, 19.858], [0.599, 1.546, 21.539], [0.972, 5.12, 17.978], [6.191, 5.598, 18.534], [9.347, 2.958, 22.02], [2.169, 3.679, 16.681], [4.096, 1.547, 21.539], [5.852, 8.21, 22.012], [9.179, 5.423, 19.054], [4.102, 0.294, 23.122], [4.104, 9.326, 21.728], [9.355, 2.461, 19.841], [7.513, 1.734, 19.349], [0.599, 4.073, 21.729], [7.745, 9.403, 9.174], [7.008, 0.082, 12.803], [0.613, 6.424, 15.114], [7.127, 7.164, 15.587], [8.85, 3.671, 12.21], [6.126, 8.146, 19.862], [3.913, 9.29, 15.399], [8.132, 8.544, 14.092], [6.184, 9.208, 16.246], [3.742, 4.324, 11.33], [0.577, 7.856, 17.791], [5.334, 0.748, 11.054], [6.545, 3.675, 13.189], [4.012, 8.957, 17.759], [7.578, 0.476, 15.165], [5.974, 5.545, 11.786], [2.942, 2.618, 15.216]]}, "notes_on_the_results": {"known_limit": "Where our DFT code holds a lanthanide's 4f shell in the core, it uses pslibrary's PAW files with an added f projector. That projector was set by agreement with VASP, so a repeat in VASP isn't wholly independent. "}, "run_times": ["melt and quench of 2 cells with the learned potential PET-MAD, 64 runs (161 atoms): 1,930 to 5,712 s each on 4 vCPUs (AMD EPYC, Intel Xeon).", "r²SCAN relaxation in our DFT code, 128 runs (161 atoms): 146 to 1,354 s each on 16 vCPUs (AMD EPYC, Intel Xeon).", "HSE06 single point in our DFT code, 4 runs (161 atoms): 535 to 1,103 s each on 16 vCPUs (AMD EPYC, Intel Xeon)."]}